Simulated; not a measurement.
{"formula": "MgMn4O8", "space_group": "Pc", "property": "electronic permittivity and Born charges", "method": {"name": "HSE06 perturbation theory, with the ions held, on the structure from r²SCAN+U (U = 1.7 eV on Mn), in its magnetic order and averaged over that order's domains", "program": "dft", "known_error": "In our tests of HSE06 on 15 magnetic insulators, beside four in which it gave no value or didn't finish, the electronic permittivity was typically 6% from the measured one, and no crystal's mean error was much over 10%, except in two compounds of Eu, whose values were 20 and 51% too high."}, "notes": ["The indices and the reflectance, at normal incidence, hold well below the gap and above the vibrations, and the polarisability is by Clausius and Mossotti's relation. A single permittivity is a mean over directions, and the single index and the reflectance follow from the mean electronic permittivity. The principal indices are listed lowest first, and the birefringence is their spread.", "Tensors have x along a and y in the plane of a and b, and a Born tensor is that of the atom at its site's listed position, with a row for each direction of the field. An element's sites are numbered in the structure's order.", "The structure's stability wasn't tested in HSE06.", "The remaining notes are on the crystal's structure and ground state.", "In our tests on oxides, the gap in r²SCAN with a U missed measured ones by 0.5 eV on average, and was about as often too wide as too narrow.", "r²SCAN+U can choose the wrong magnetic order, or give one to a crystal that really has none."], "caution": "Some of these results are doubtful; see the notes after them.", "values": {"electronic_permittivity": 4.88, "refractive_index": 2.21, "principal_refractive_indices": [2.13, 2.17, 2.323], "birefringence": 0.194, "reflectance_below_the_gap": 0.142, "electronic_polarisability_Å3_per_formula_unit": 19.3, "electronic_permittivity_tensor": [[4.79, 0, -0.39], [0, 4.71, 0], [-0.39, 0, 5.14]], "born_charges_e": [{"site": "Mg", "mean": 2.2, "tensor": [[2.16, -0.06, 0.15], [-0.06, 2.16, -0.24], [0.13, -0.03, 2.27]]}, {"site": "Mn1", "mean": 3.14, "tensor": [[4.25, 0.39, 1.87], [0.1, 1.76, 0.03], [1.51, 0.13, 3.42]]}, {"site": "Mn2", "mean": 3.74, "tensor": [[3.14, -0.22, -0.85], [0.14, 4.17, 1.79], [-0.73, 2.36, 3.91]]}, {"site": "Mn3", "mean": 3.85, "tensor": [[4.55, -0.09, -1.96], [0.23, 3.05, -0.17], [-2.23, -0.48, 3.95]]}, {"site": "Mn4", "mean": 3.22, "tensor": [[1.83, 0.07, -0.55], [0.31, 4.38, 2.02], [-0.07, 1.52, 3.45]]}, {"site": "O1", "mean": -1.85, "tensor": [[-2.37, 0.29, 0.18], [0.4, -1.49, -0.8], [0.1, -0.6, -1.68]]}, {"site": "O2", "mean": -2.33, "tensor": [[-2.12, 0.49, 0.66], [0.5, -2.17, -0.02], [0.62, -0.36, -2.7]]}, {"site": "O3", "mean": -1.78, "tensor": [[-1.4, 0.49, -0.7], [0.24, -2.26, 0.02], [-0.63, 0.06, -1.68]]}, {"site": "O4", "mean": -1.7, "tensor": [[-1.81, -0.4, 0.41], [-0.4, -1.3, 0.64], [0.43, 0.75, -1.99]]}, {"site": "O5", "mean": -2.3, "tensor": [[-2.25, -0.64, 0.28], [-0.55, -2.32, 0.61], [0.4, 0.55, -2.34]]}, {"site": "O6", "mean": -1.77, "tensor": [[-1.44, -0.42, 0.77], [-0.31, -1.77, 0.18], [0.76, 0.48, -2.11]]}, {"site": "O7", "mean": -2.17, "tensor": [[-1.91, -0.08, -0.56], [-0.22, -2.53, -0.07], [-0.49, -0.18, -2.07]]}, {"site": "O8", "mean": -2.25, "tensor": [[-2.63, 0.27, 0.29], [0.18, -1.69, -0.6], [0.19, -0.56, -2.43]]}]}, "structure": {"cell": {"a": 5.952, "b": 5.969, "c": 9.996, "beta": 126.25}, "sites": [["Mg", "2a", 0, 0.2465, 0], ["Mn", "2a", 0.1433, 0.244, 0.3782], ["Mn", "2a", 0.6355, 0.0067, 0.1176], ["Mn", "2a", 0.6363, 0.2344, 0.3779], ["Mn", "2a", 0.6335, 0.4865, 0.6274], ["O", "2a", 0.4109, 0.4445, 0.39], ["O", "2a", 0.4128, 0.2291, 0.1361], ["O", "2a", 0.4198, 0.23, 0.6122], ["O", "2a", 0.4334, 0.0071, 0.3902], ["O", "2a", 0.8483, 0.4769, 0.3656], ["O", "2a", 0.8538, 0.2083, 0.6079], ["O", "2a", 0.8646, 0.2581, 0.1386], ["O", "2a", 0.8724, 0.0269, 0.3602]], "relaxed_in": "r²SCAN+U (U = 1.7 eV on Mn)", "starting_structure": "a calculated one from the Alexandria database"}, "ground_state": {"method": "r²SCAN+U", "program": "dft", "energy_above_hull_meV_per_atom": 61, "magnetic_order": "ferrimagnetic", "kind_of_order_is_decided_in_this_method": false}, "notes_on_the_results": {"notes": ["Where the gap without exact exchange is narrow or closed, as it is here, HSE06's electronic permittivity can be far off.", "The remaining notes are on the crystal's structure and ground state.", "Another structure of this formula, one from the Materials Project in space group R-3m, lies 10 meV per atom below the crystal.", "The magnetic order is undecided, since the lowest states are too close to rank with confidence.", "The gap depends on the order: in r²SCAN+U and on the same k-points, another state, with opposed spins and no net moment, has a gap that is 0.39 eV wider.", "In its magnetic order, a distortion shifts atoms by up to 0.01 Å, which is averaged out in the structure that is given."]}, "run_times": {"this_property": ["HSE06 single point (26 atoms, 36 k-points, spin-polarised): 12 min on 16 vCPUs (Intel Xeon).", "HSE06 DFPT permittivity and Born charges with their ground state (26 atoms, 36 k-points, further k-points of its own for the field's response, spin-polarised): 11 min on 32 vCPUs (AMD EPYC).", "Together these used 8.9 vCPU-hours."]}}